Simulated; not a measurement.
{"step": "TaCl3* → TaCl2* + Cl*", "face": "Al₃Ta(110)", "about": "Part of a network of reactions for the thermal atomic layer deposition of Al3Ta on itself. The slab was cut from the crystal at rev-vdW-DF2's lattice (a = 3.846, c = 8.550 Å), and is 8.1 Å thick, with its lowest 57% of atoms held and Al outermost. In rev-vdW-DF2 it had the lowest surface energy of 23 endings of 9 low-index faces that aren't polar, each in its smallest cell, at chemical potentials midway between those of the film's equilibria with its two neighbouring solids. In rev-vdW-DF2's tests of this slab with Cl, CO and an adatom, a finer k-mesh than the energies' moved an energy of adsorption by up to 0.01 eV (0.7%), a wider cell (where the site was the same) by 0.01 eV (0.6%), and more held layers by 0.04 eV (2.3%), where the percentages are of those energies' mean size.", "method": "Plane-wave PAW DFT in our DFT code. rev-vdW-DF2 made the structures and vibrations, from starts that learned potentials proposed, and r²SCAN+rVV10, optB88-vdW and RPBE are single points on those structures. optB88-vdW is close kin to rev-vdW-DF2, so their agreement shows little, and RPBE has no dispersion, so it binds large fragments too weakly. A star marks what is adsorbed. Each fragment is alone in its cell on a clean face, where a film that grows is crowded and rough. Energies are electronic, with no zero-point energy unless they say so. The slab is Al66Ta18, with its lowest 48 atoms held, in a cell of 1.40 nm² by 25 Å, with a dipole correction. Its k-mesh is 2×2 shifted for structures and 3×3 for energies, which are extrapolated from a Gaussian smearing of 0.2 eV. Each energy had a search for lower electronic states. rev-vdW-DF2's also tested for a magnet, and the other methods have spin only where it found one. Wavenumbers are with the slab held still, so by the reduced mass the stretch of a bond to one of its atoms is too low, by up to about half where that atom is much the lighter. Reactants and products are each at their lowest found, and apart, from runs that aren't among those timed here. Free molecules and solids were relaxed in rev-vdW-DF2 too, in cells and meshes of their own, and each method has one cutoff for them and the slab. Atoms count as bonded within 1.22 times the sum of their covalent radii plus 0.1 Å, and hollows of different stacking aren't told apart.", "search": "The learned potential PET-MAD began 18 scans and 40 guesses with the bonds half made, and refined the lowest, which it also tried at 24 other places. Another learned potential climbed from 32 copies of the lowest tops. DFT tried 4 of the lowest paths, and a lower one may exist. Moves between sites and conformers are taken to be faster than the step. One calculator jumped between all these structures, which is the likely cause of any warning on its trajectory's energy.", "known_errors": ["Against 15 barriers of small molecules on Ru, Rh, Ir and NiAl, derived from measurements (three are those of functionals that match molecular beams, one of them RPBE), the mean absolute error was 0.41 eV (46% of the mean size) in rev-vdW-DF2, 0.50 (55%) in r²SCAN+rVV10, 0.35 (39%) in optB88-vdW and 0.16 (18%) in RPBE. On average rev-vdW-DF2 put the 7 from the gas 0.56 eV (77%) too low, the 5 splittings on the surface 0.29 eV (31%) too low and the 3 recombinations 0.28 eV (22%) too high. In rev-vdW-DF2, 29 differences between them of over 0.2 eV (0.87 on average) were 58% off, and 86% had the right sign. So rev-vdW-DF2 missed our pass mark (0.2 eV and 25%, with differences under 50% off and 85% right in sign). RPBE met it. Trends between faces are barely tested. No measured case had a halogen, a precursor or a large ligand, or was on Mo or a silicide.", "In all 26 whole reactions that were checked against tabulated enthalpies (of metal halides, carbonyls and RuO₄), all four methods put the way from the gaseous precursor to the film too far uphill, by a mean 1.6 to 1.9 eV a molecule (47% to 57% of the mean size). Their spread doesn't show this error, and how it's shared among the steps is unknown.", "A random 162 steps were searched again on PET-MAD alone, about three times as hard and from another seed. In rev-vdW-DF2 its top was over 0.1 eV lower (about 14% of a typical barrier) in 24, and that much higher in 11. Only 10 of the lower ones were converged saddles that lead to the products, and those were at most 0.5 eV lower.", "As a test of the program alone, VASP made r²SCAN+rVV10 single points on the same structures for 1099 steps of smaller fragments without spin. Its barriers differed from our DFT code's by a mean 0.004 eV (0.6% of their mean size), and by at most 0.03."], "outcome": "The top is a saddle that was converged on DFT's forces, with a negative curvature along its mode. DFT relaxations from its two sides gave the structures before and after it. Those could stop at 0.05 eV/Å, so either may be a shelf and no true minimum.", "top_above_the_reactants_eV": {"rev-vdW-DF2": 0.36, "r²SCAN+rVV10": 0.41, "optB88-vdW": 0.34, "RPBE": 0.27, "range": "0.14 eV, 41% of their mean size (0.07 eV without RPBE)"}, "top_above_the_free_molecule_eV": {"rev-vdW-DF2": -3.6, "r²SCAN+rVV10": -3.5, "optB88-vdW": -3.57, "RPBE": -2.52, "range": "1.08 eV, 33% of their mean size (0.10 eV without RPBE)", "signs": "agree"}, "reaction_energy_eV": {"rev-vdW-DF2": 0.03, "r²SCAN+rVV10": 0.09, "optB88-vdW": 0.01, "RPBE": -0.15, "range": "0.24 eV, of values near zero (0.08 eV without RPBE)", "signs": "differ, but only by RPBE's"}, "rates": {"about": "By transition-state theory, at kT/h over the highest in free energy of the top and the two sides, with no tunnelling, diffusion or count of equivalent paths. Where two fragments meet, a constant is per site, and is to be multiplied by both coverages. The adsorbate's atoms vibrate harmonically on a rigid slab, with imaginary modes and those under 50 cm⁻¹ raised to that, which understates the entropy of what is loosely bound.", "°C": [200, 300, 400], "forward": {"rev-vdW-DF2_zero_point_change_to_the_top_eV": -0.01, "rev-vdW-DF2_prefactor_over_the_top_at_300_°C_per_s": "5.3e+12", "log10_rate_constant_per_s": {"rev-vdW-DF2": [9.0, 9.6, 10.1], "r²SCAN+rVV10": [8.5, 9.2, 9.8], "optB88-vdW": [9.2, 9.8, 10.3], "RPBE": [9.9, 10.4, 10.8], "range": [1.4, 1.2, 1.0], "range_without_RPBE": [0.7, 0.6, 0.5]}}, "backward": {"rev-vdW-DF2_zero_point_change_to_the_top_eV": 0.0, "rev-vdW-DF2_prefactor_over_the_top_at_300_°C_per_s": "1.4e+12", "log10_rate_constant_per_s": {"rev-vdW-DF2": [8.6, 9.2, 9.7], "r²SCAN+rVV10": [8.8, 9.4, 9.8], "optB88-vdW": [8.6, 9.3, 9.7], "RPBE": [7.7, 8.5, 9.0], "range": [1.1, 0.9, 0.8], "range_without_RPBE": [0.2, 0.2, 0.1]}}, "from_the_gas": {"about": "Of an ideal gas that is trapped at every collision, and then either leaves or takes this step, on 15 sites a nm².", "collisions_per_site_and_s_at_10_Pa": [4800.0, 4300.0, 4000.0], "log10_chance_per_collision": {"rev-vdW-DF2": [0.0, 0.0, 0.0], "r²SCAN+rVV10": [0.0, 0.0, 0.0], "optB88-vdW": [0.0, 0.0, 0.0], "RPBE": [0.0, 0.0, 0.0], "range": [0.0, 0.0, 0.0], "range_without_RPBE": [0.0, 0.0, 0.0]}}}, "in_rev-vdW-DF2": {"apart": {"TaCl3*": "Ta to 4 Al and 1 Ta; Cl to 1 Al (×2)", "TaCl2*": "Ta to 4 Al and 1 Ta", "Cl*": "Cl to 2 Al"}, "along_the_path": {"before": {"eV_against_the_top_on_the_structures_mesh": -0.36, "parting_Ta1–Cl3_Å": 2.62, "bonded": "Ta to 4 Al and 1 Ta; Cl to 1 Al (×3)"}, "top": {"eV_against_the_top_on_the_structures_mesh": 0.0, "parting_Ta1–Cl3_Å": 3.59, "bonded": "Ta to 5 Al and 1 Ta; Cl to 1 Al (×2)"}, "after": {"eV_against_the_top_on_the_structures_mesh": -0.09, "parting_Ta1–Cl3_Å": 4.16, "bonded": "Ta to 5 Al and 1 Ta; Cl to 2 Al"}}, "at_the_top": {"bonds_to_the_slab_Å": {"Ta1–Al(s)": [2.65, 2.88, 2.96, 3.11, 3.36], "Ta1–Ta(s)": [2.69], "Cl2–Al(s)": [2.58], "Cl3–Al(s)": [2.27]}, "own_bonds_Å": {"Ta1–Cl2": 2.38, "Ta1–Cl4": 2.34}, "bader_charge_e": -1.58, "bader_charges_e": {"Ta1": 0.52, "Cl2": -0.67, "Cl3": -0.82, "Cl4": -0.61}, "work_function_eV": {"clean": 4.01, "with_it": 4.59}, "d_band_centre_of_the_bonded_atoms_when_clean_eV": 0.47, "largest_move_of_a_slab_atom_Å": 0.19, "wavenumbers_cm-1": "70i 38 50 54 72 91 102 115 140 245 301 328", "structure_Å": "Ta1 0.00 0.00 1.36; Cl2 -1.79 1.11 2.48; Cl3 -2.64 -2.27 2.25; Cl4 1.82 -0.48 2.76; Ta(s) -0.39 -0.16 -1.29; Al(s) 2.33 -0.16 -1.05; Al(s) 1.00 -2.37 0.06; Al(s) -1.75 1.99 0.05; Al(s) -1.72 -2.31 0.18; Al(s) 1.04 2.10 0.12"}}, "notes": ["No barrier was sought between the gas and its adsorbed state."], "doubts": ["Some of these results are doubtful; see the notes after them."], "notes_on_the_results": {"doubts": ["Each method takes the free molecule at its own lowest spin, with 0 unpaired electrons in rev-vdW-DF2, but 2 in RPBE. On the surface they all began from rev-vdW-DF2's spin, so one that favours another may bind it too weakly, by up to several tenths of an eV."]}, "run_times": ["a search for a fragment's poses with the learned potential PET-MAD (88 atoms): 521 s on 16 vCPUs (Intel Xeon).", "a search for a step's saddles with the learned potential PET-MAD (88 atoms): 297 s on 16 vCPUs (Intel Xeon).", "rev-vdW-DF2 search for a saddle and its ends in our DFT code, with the learned potential PET-MAD choosing the steps, 2 runs (88 atoms): 345 to 760 s each on 16 vCPUs (AMD EPYC, Intel Xeon).", "rev-vdW-DF2 relaxation of a slab in our DFT code (84 atoms): 35 s on 16 vCPUs (AMD EPYC).", "rev-vdW-DF2 single point on a slab in our DFT code, with a search for lower electronic states, 3 runs (84 to 88 atoms): 18 to 512 s each on 16 vCPUs (AMD EPYC, Intel Xeon).", "r²SCAN+rVV10 single point on a slab in our DFT code, with a search for lower electronic states, 2 runs (84 to 88 atoms): 126 to 167 s each on 16 vCPUs (AMD EPYC).", "optB88-vdW single point on a slab in our DFT code, with a search for lower electronic states, 2 runs (84 to 88 atoms): 29 to 48 s each on 16 vCPUs (AMD EPYC).", "RPBE single point on a slab in our DFT code, with a search for lower electronic states, 2 runs (84 to 88 atoms): 28 to 49 s each on 16 vCPUs (AMD EPYC).", "searches for saddles and their ends with a learned potential, and not DFT (88 atoms): 30 s on one shared H100.", "rev-vdW-DF2 force constants of an adsorbate by finite differences in our DFT code (88 atoms): 416 s on 16 vCPUs (AMD EPYC)."]}